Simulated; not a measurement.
{"molecule": "ZrI", "what": "The cross section and rate for the ionisation of zirconium monoiodide by electrons, with its polarisability, in the gas", "formula": "IZr", "about": "Each species is calculated as one molecule in vacuum, in its lowest form found. Molecules are chosen to fill series, and some have never been made.", "series": ["The ions of MI, in the gas", "The ions of ZrX, in the gas", "The ions of ZrClₙI, in the gas", "The ions of ZrIₙ, in the gas"], "method": {"structure": "The lowest form found of the neutral, a quartet, from starts that the learned potential OrbMol-v2 proposed. It was relaxed in ωB97X-D3(BJ), in PySCF.", "cross_section": "The binary-encounter-Bethe (BEB) model of Kim and Rudd (Phys. Rev. A 50, 3954), a formula with no fitted constant, on the binding and kinetic energies of Hartree–Fock orbitals from PySCF 2.15.1. Those are in def2-TZVP. The level with the largest share (87%) of the orbital that ωB97X-D3(BJ)'s ion lacks is moved to ωB97M-V's vertical ionisation energy, as is any that lies above that, and the others keep Hartree–Fock's energies, which are often too deep. The rates depend strongly on those levels, so they're rougher than the peak. It's the total over all the ions that a collision gives, but leaves out excitation followed by autoionisation. Orbitals of like energies are listed together. Atoms beyond Ne have that basis uncontracted, and SBKJC core potentials, after Huo and Kim (Chem. Phys. Lett. 319, 576). Ionisation from those cores is left out.", "on_G₀W₀'s_levels": "The same sum, on ωB97X-D3(BJ)'s orbitals in that basis, with their binding energies from PySCF's G₀W₀ (density-fitted, by analytic continuation), and with no level moved. Each estimates a band of the photoelectron spectrum, without spin–orbit coupling, though beyond about 20 eV a real band often breaks up into satellites. Levels that DFT puts deeper than 40 eV only keep DFT's energies, and are marked so. A level's make-up is Löwdin's, in the free atoms' orbitals. Each spin has levels of its own, which only roughly stand for the ion's multiplets.", "dipole_and_polarisability": "ωB97M-V without its VV10 term, in PySCF, with all electrons in x2c-TZVPPall and diffuse functions. The polarisability is the electronic part alone, from the dipole in small static fields."}, "checks_against_measurements": ["On 1 measured peak cross section of a transition metal's compound, BEB on Hartree–Fock's levels is off by 0.30 Å² (2.0%), but that is too few to judge. BEB on G₀W₀'s levels is off by 9.7%.", "The rates, and the cross sections away from the peak, aren't checked.", "On 23 measured first photoelectron bands of transition metals' compounds (mostly closed shells), G₀W₀ is off by a mean of 0.25 eV (2.6%) and at most 0.7 eV, which passes the limit of 5% that was set beforehand. Their deeper levels aren't checked.", "On 16 measured polarisabilities (of hydrides, halides, three metallocenes and OsO4), ωB97M-V is off by a mean of 0.31 Å³ (3.6%), which passes the limit of 6% that was set beforehand, as do its trends. It had no case like this one, so this counts as unchecked."], "doubts": ["Some of these results are doubtful; see the notes after them."], "vertical_ionisation_energy_eV": {"ωB97M-V": 6.49, "PBE0-D3(BJ)": 6.55, "r²SCAN-D4": 6.58, "B2GP-PLYP-D3(BJ)": 6.39, "CCSD(T)": 6.41}, "Hartree–Fock_orbitals_[binding_eV,kinetic_eV,electrons]": [[6.8, 11.3, 1], [8.3, 31.4, 2, "moved to the ionisation energy"], [9.8, 12.5, 2], [10.2, 18.0, 2], [10.8, 15.5, 2], [23.2, 10.9, 2], [39.2, 41.4, 3], [42.2, 40.3, 3], [66.9, 27.7, 1], [69.1, 27.3, 1]], "BEB_cross_section_Å²": {"8 eV": 0.91, "10 eV": 2.22, "12 eV": 4.17, "15 eV": 6.76, "20 eV": 9.58, "30 eV": 12.1, "50 eV": 13.0, "70 eV": 12.4, "100 eV": 11.2, "200 eV": 8.07, "500 eV": 4.42, "1000 eV": 2.6}, "its_peak": {"eV": 48, "Å²": 13.0}, "BEB_rate_coefficient_for_Maxwellian_electrons_m³_per_s": {"kT = 2 eV": {"value": 2.6e-15, "with_the_methods'_highest_and_lowest_ionisation_energies": [2.5e-15, 2.7e-15]}, "kT = 3 eV": {"value": 1.2e-14, "with_the_methods'_highest_and_lowest_ionisation_energies": [1.1e-14, 1.2e-14]}, "kT = 5 eV": {"value": 4.5e-14, "with_the_methods'_highest_and_lowest_ionisation_energies": [4.4e-14, 4.6e-14]}, "kT = 10 eV": {"value": 1.5e-13, "with_the_methods'_highest_and_lowest_ionisation_energies": [1.5e-13, 1.5e-13]}}, "on_G₀W₀'s_levels": {"G₀W₀_levels_[binding_eV,kinetic_eV,electrons,make-up]": [[6.9, 14.9, 1, "73% Zr 5s, 23% Zr 4d"], [6.9, 34.7, 2, "86% Zr 4d"], [9.4, 12.9, 2, "93% I 5p"], [9.6, 14.2, 2, "84% I 5p"], [10.3, 16.1, 2, "84% I 5p"], [20.0, 11.1, 2, "92% I 5s"], [35.5, 41.1, 3, "100% Zr 4p"], [37.0, 40.5, 3, "100% Zr 4p"], [60.0, 27.7, 2, "99% Zr 4s", "DFT's"]], "BEB_cross_section_Å²": {"8 eV": 0.621, "10 eV": 1.94, "12 eV": 4.08, "15 eV": 6.74, "20 eV": 9.61, "30 eV": 12.4, "50 eV": 13.4, "70 eV": 12.8, "100 eV": 11.6, "200 eV": 8.36, "500 eV": 4.58, "1000 eV": 2.7}, "its_peak": {"eV": 48, "Å²": 13.4}, "BEB_rate_coefficient_for_Maxwellian_electrons_m³_per_s": {"kT = 2 eV": 2.3e-15, "kT = 3 eV": 1.1e-14, "kT = 5 eV": 4.4e-14, "kT = 10 eV": 1.5e-13}, "agreement": "Its first level, at 6.85 eV, is 5% above ωB97M-V's vertical ionisation energy without its spin–orbit shift. Its peak is 3% above that on Hartree–Fock's levels, and its rate at kT = 3 eV is 7% below theirs."}, "in_ωB97M-V": {"dipole_moment_D": 4.43, "mean_polarisability_Å³": 20.6}, "atoms_in_ωB97X-D3(BJ)_Å": "Zr 0.000 0.000 0.000; I -2.598 -0.216 -0.636", "notes_on_the_results": {"doubts": ["The doublet of ZrI lies too close to its quartet to be sure of its spin."]}, "run_times": ["ωB97X-D3(BJ) relaxations of a neutral species, with its vibrations, and its single points in four functionals and with spin–orbit coupling, and its ions at that structure, its Hartree–Fock orbitals and its dipole in small fields, in PySCF (2 atoms): 393 s on 4 vCPUs (AMD EPYC).", "ωB97X-D3(BJ) single points of a neutral and its cation, with the neutral's Hartree–Fock orbitals and G0W0 levels, in PySCF (2 atoms): 57 s on 4 vCPUs (Intel Xeon)."]}